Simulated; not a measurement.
{"formula": "K2Mo2O7", "space_group": "P-1", "property": "surface energy and band edges", "of": {"face": "(0 0 1)", "termination": "O, with K at 0.32 Å beneath it as cut"}, "method": {"name": "r²SCAN on a slab, with HSE06 for the band edges that are marked so", "program": "dft", "known_error": "In our tests on ten faces, ionisation energies were on average 0.4 eV off in HSE06 and 0.8 in r²SCAN, and up to 1.1 and 1.7 too low (MgO), and seven faces' affinities 0.3 and 0.4 eV off on average, and up to 0.9 and 1.2; the surface energy is untested."}, "notes": ["The cut breaks 19.8 K–O (2.66 to 3.15 Å) bonds per nm², for the two new faces together.", "The slab is bare and stoichiometric. A learned potential (PET-OMat) chose its cut and starting positions, from which r²SCAN relaxed it, with its middle held. A reconstruction may have been missed.", "The remaining notes are on the crystal's structure and ground state.", "In a wide-gap oxide of Ti, V, Nb, Ta, Mo or W, the gap in r²SCAN is typically 0 to 15% below the measured edge of absorption, by our tests."], "structure": {"cell": {"a": 6.979, "b": 7.244, "c": 7.56, "alpha": 82.08, "beta": 68.34, "gamma": 85.66}, "sites": [["K", "2i", 0.1943, 0.3374, 0.3445], ["K", "2i", 0.2612, 0.8805, 0.0641], ["Mo", "2i", 0.2531, 0.4121, 0.8074], ["Mo", "2i", 0.3269, 0.8497, 0.5535], ["O", "2i", 0.0109, 0.5901, 0.1492], ["O", "2i", 0.1183, 0.9608, 0.7107], ["O", "2i", 0.2136, 0.708, 0.4531], ["O", "2i", 0.3232, 0.2703, 0.9814], ["O", "2i", 0.3511, 0.6494, 0.7665], ["O", "2i", 0.3789, 0.3142, 0.593], ["O", "2i", 0.4431, 0.0312, 0.3579]], "relaxed_in": "r²SCAN", "starting_structure": "a measured one from the Crystallography Open Database", "slab": {"atoms": 66, "thickness_A": 20.9, "surface_cell": {"a": 6.98, "b": 7.24, "gamma": 85.7}}}, "values": {"surface_energy_J_per_m2": 0.25, "ionisation_energy_eV": 6.7, "electron_affinity_eV": 2.89, "ionisation_energy_hse06_eV": 7.45, "electron_affinity_hse06_eV": 2.59, "gap_at_face_eV": 3.81, "tensile_surface_stress_averaged_over_directions_N_per_m": 0.5, "outer_atoms_move_out_from_slab_middle_A": {"O": 0.02}}, "ground_state": {"method": "r²SCAN", "program": "dft", "energy_above_hull_meV_per_atom": 0, "magnetic_order": "none"}, "run_times": {"this_property": ["The learned potential PET-OMat, first guess at the structure, which DFT may not use (22 atoms): 11 s on 4 vCPUs (Intel Xeon).", "The learned potential PET-OMat, screening and relaxations of candidate slabs, 3 runs (at most 128 atoms): from 2.3 min (1 face) to 11 min (15 faces) on 16 vCPUs (Intel Xeon), summing to 16 min.", "r²SCAN relaxation in a fixed cell, 10 runs (9 k-points, cell with vacuum): from 35 s (44 atoms, 9 steps) to 1.8 min (66 atoms, 12 steps) on 16 vCPUs (Intel Xeon), summing to 12 min.", "r²SCAN single point, 13 runs (cell with vacuum): from 13 s (44 atoms, 4 k-points) to 45 s (66 atoms, 9 k-points) on 16 vCPUs, summing to 5.5 min.", "r²SCAN single point, 4 runs: from 16 s (22 atoms, 36 k-points) to 35 s (44 atoms, 4 k-points, cell with vacuum) on 4 vCPUs (Intel Xeon), summing to 1.9 min.", "r²SCAN single point with band energies, 5 runs (66 atoms, 9 k-points, bands at 20 k-points, cell with vacuum): 59 s to 2.1 min each on 16 vCPUs (Intel Xeon), summing to 7.9 min.", "r²SCAN single point with band energies, 2 runs (22 atoms, bands at 1 k-point): 15 s (18 k-points) and 18 s (3×3×3 k-mesh) on 4 vCPUs (Intel Xeon).", "HSE06 single point with band energies (22 atoms, 18 k-points, bands at 3 k-points): 49 s on 16 vCPUs (Intel Xeon).", "HSE06 single point, 4 runs (44 atoms, 4 k-points, cell with vacuum): 63 to 94 s each on 16 vCPUs (Intel Xeon), summing to 5.3 min.", "Together these used 13 vCPU-hours.", "These runs were for 5 cuts of its faces together."]}}